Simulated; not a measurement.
{"material": "amorphous Sn₇₀Al₃₀ oxide", "family": "amorphous oxide semiconductors", "design": {"base": "Sn", "second": "Al", "second_percent": 30, "third": null, "third_percent": 0, "fourth": null, "fourth_percent": 0}, "nominal_atomic_percent": {"Al": 10.53, "O": 64.91, "Sn": 24.56}, "method": "One cell of this glass, which learned potentials quenched from the melt and DFT then relaxed. One cell's values scatter about the glass's. Springs kept the hot anions from pairing. So fast a quench leaves more disorder than a real glass has, and the composition may really crystallise or unmix. VASP then calculated the cells in r²SCAN+rVV10 at one k-point, without spin. A cell counts as relaxed if no force is over 0.15 eV/Å. A learned potential proposes how the ions follow a strain or a field, and directions in which it slides are pinned. That can leave one cell's modulus a fifth too high. The moduli are Voigt's averages, an upper bound. Neighbours are counted within 1.32 times the cation's usual distance to its three nearest anions, and their means are over the cations. The mean bond length averages each kind of bond's median. The formation energy is from the elements' crystals and molecules, whose runs had their own cutoff and k-meshes, with no correction. The electrons' responses are plain r²SCAN's. ε∞ is from our DFT code, by perturbation theory on a 3×3×3 mesh, with the cells as VASP had relaxed them. The ions' part of κ is VASP's, with Born charges from a finite field at one k-point. The spectrum is VASP's, of independent electrons on a 3×3×3 mesh, with the empty bands raised by HSE06's shift. Tauc's line is fitted where α is 30,000 to 200,000 per cm, and no gap is given where it ends well below the cells' lowest transitions. The index is at 633 nm, from our DFT code's ε∞, with that spectrum's dispersion.", "check_against_measurements": {"summary": "Against measurements on dense films and bulk glasses of oxides and oxynitrides, this method's mean error, and its root-mean-square error in a change, were: density 1% low and 5% (45 cases); Young's modulus 18% low and 21% (29 cases); index 1% high and 3% (34 cases); dielectric constant κ 3% low and 37% (76 cases); Tauc gap 13% low and 23% (31 cases, and 1 with no value). Over amorphous materials of all sorts, they were 1% high and 2% for 50 bond lengths, and 1% high and 13% for 53 coordination numbers. No formation energy or thermal conductivity was compared. Those cases had ε∞ from VASP's finite field at one k-point, so the index and κ with our DFT code's ε∞ haven't been compared with measurements.", "properties": {"density": {"bar": "met", "least_change_taken_as_resolved": "12%"}, "Young's modulus": {"bar": "missed, with an error in a change of 21% (23% among films), against a bar of 11% and 64% for predicting no change", "least_change_taken_as_resolved": "26%"}, "refractive index": {"bar": "missed, with an error in a change of 4.1% among films, against a bar of 3.5% and 19% for predicting no change", "least_change_taken_as_resolved": "7%"}, "dielectric constant κ": {"bar": "missed, with an error in a change of 37% (45% among films), against a bar of 15% and 90% for predicting no change", "least_change_taken_as_resolved": "57%"}, "mean bond length": {"bar": "missed, with an error in a change of 2.7% among films, against a bar of 2% and 22% for predicting no change", "least_change_taken_as_resolved": "4%"}, "mean coordination number": {"bar": "missed, with an error in a change of 13% (15% among films), against a bar of 10% and 69% for predicting no change", "least_change_taken_as_resolved": "17%"}}}, "atoms_in_the_cell": {"Al": 10, "O": 63, "Sn": 24}, "density_g_per_cm3": 5.707, "youngs_modulus_gpa": 147.766, "mean_coordination": 5.618, "mean_bond_length_angstrom": 2.017, "formation_energy_ev_per_atom": -2.088, "static_dielectric_constant": 12.677, "refractive_index": 2.006, "tauc_gap_ev": 2.866, "bulk_modulus_gpa": 118.383, "shear_modulus_gpa": 57.186, "electronic_dielectric_constant": 3.869, "hse06_gap_between_levels_at_gamma_ev": 2.572, "failures": [], "structure_from_the_learned_potential": {"cubic_cell_side_angstrom": 10.645, "positions_angstrom": {"Al": [[3.869, 9.717, 1.966], [1.516, 6.369, 9.723], [5.286, 3.666, 8.548], [6.236, 9.757, 0.393], [3.233, 8.623, 8.294], [3.241, 7.993, 5.005], [9.647, 3.061, 7.406], [3.81, 1.36, 7.626], [6.107, 7.224, 8.633], [9.167, 5.78, 9.003]], "O": [[5.652, 5.357, 7.695], [2.252, 8.118, 6.822], [9.867, 4.886, 3.29], [3.868, 3.919, 9.879], [8.039, 6.104, 5.509], [10.581, 9.331, 2.103], [3.755, 7.763, 3.152], [2.357, 8.965, 1.228], [2.293, 5.024, 5.739], [5.139, 1.797, 8.972], [7.595, 6.656, 1.794], [7.616, 9.556, 1.766], [2.559, 1.135, 6.212], [2.062, 5.123, 2.54], [3.789, 3.445, 7.447], [5.07, 0.083, 3.131], [5.226, 8.631, 1.37], [10.614, 6.759, 8.803], [1.558, 7.966, 4.159], [4.164, 9.464, 5.365], [6.393, 8.07, 7.047], [6.657, 3.658, 9.803], [6.626, 3.014, 7.365], [9.201, 4.973, 10.632], [4.564, 0.063, 0.55], [2.265, 5.544, 8.348], [5.396, 5.846, 0.791], [9.435, 8.589, 10.585], [7.289, 0.089, 7.826], [6.498, 8.129, 3.934], [7.33, 10.023, 5.395], [10.451, 10.037, 8.847], [4.291, 2.65, 4.148], [2.584, 2.794, 1.333], [1.17, 0.754, 0.526], [5.075, 2.963, 1.301], [5.065, 1.12, 6.264], [7.138, 3.763, 4.65], [0.749, 2.923, 7.345], [7.526, 3.858, 2.069], [7.451, 1.582, 3.33], [10.632, 0.784, 3.852], [4.079, 10.133, 8.07], [0.338, 10.07, 6.036], [8.977, 4.659, 7.63], [9.146, 2.026, 8.658], [9.177, 8.388, 4.021], [6.597, 8.69, 9.63], [1.595, 2.685, 4.085], [7.432, 0.36, 10.375], [1.793, 8.354, 9.357], [2.622, 1.637, 9.054], [1.047, 4.568, 10.279], [2.72, 6.386, 0.459], [10.224, 2.699, 1.965], [4.34, 6.729, 5.488], [9.552, 2.593, 5.618], [7.502, 6.309, 9.305], [4.321, 7.298, 8.526], [4.665, 4.979, 3.085], [2.594, 0.134, 3.121], [0.141, 6.769, 1.458], [9.021, 8.366, 7.293]], "Sn": [[0.679, 9.576, 0.104], [10.627, 4.663, 1.44], [8.891, 3.183, 3.618], [3.905, 1.827, 0.03], [7.25, 1.816, 8.985], [1.994, 7.243, 2.209], [7.221, 4.652, 6.463], [8.404, 9.568, 9.061], [3.703, 5.748, 7.019], [1.234, 1.565, 2.326], [0.713, 1.608, 5.657], [2.943, 4.2, 4.155], [3.72, 4.674, 1.105], [5.62, 7.037, 2.514], [5.722, 9.956, 6.786], [3.839, 0.711, 4.664], [0.379, 8.54, 7.578], [5.961, 3.092, 3.089], [9.031, 8.03, 1.873], [2.073, 3.558, 8.726], [0.234, 9.461, 4.113], [7.823, 8.006, 5.563], [6.948, 10.238, 3.475], [7.248, 5.053, 0.457]]}}, "structure_relaxed_by_dft": {"cubic_cell_side_angstrom": 10.629, "positions_angstrom": {"Al": [[3.866, 9.685, 1.968], [1.518, 6.362, 9.709], [5.276, 3.655, 8.534], [6.229, 9.745, 0.396], [3.232, 8.617, 8.284], [3.24, 7.982, 4.998], [9.627, 3.068, 7.384], [3.807, 1.368, 7.61], [6.097, 7.22, 8.62], [9.151, 5.778, 8.989]], "O": [[5.634, 5.343, 7.685], [2.258, 8.097, 6.81], [9.846, 4.876, 3.287], [3.861, 3.91, 9.855], [8.005, 6.084, 5.476], [10.561, 9.332, 2.093], [3.75, 7.762, 3.148], [2.355, 8.943, 1.225], [2.272, 5.035, 5.736], [5.132, 1.79, 8.966], [7.58, 6.647, 1.788], [7.618, 9.542, 1.76], [2.551, 1.127, 6.197], [2.049, 5.115, 2.545], [3.781, 3.425, 7.425], [5.067, 0.08, 3.127], [5.233, 8.611, 1.376], [10.605, 6.747, 8.788], [1.558, 7.954, 4.157], [4.168, 9.446, 5.36], [6.386, 8.056, 7.032], [6.641, 3.652, 9.796], [6.625, 3.002, 7.361], [9.188, 4.977, 10.617], [4.554, 0.052, 0.554], [2.262, 5.535, 8.334], [5.379, 5.837, 0.786], [9.425, 8.567, 10.559], [7.287, 0.099, 7.821], [6.489, 8.115, 3.932], [7.334, 10.01, 5.39], [10.444, 10.031, 8.832], [4.268, 2.644, 4.137], [2.573, 2.797, 1.334], [1.209, 0.752, 0.522], [5.063, 2.94, 1.298], [5.065, 1.126, 6.25], [7.105, 3.75, 4.645], [0.747, 2.927, 7.323], [7.499, 3.864, 2.065], [7.439, 1.574, 3.309], [10.608, 0.78, 3.847], [4.074, 10.125, 8.061], [0.338, 10.047, 6.032], [8.96, 4.666, 7.612], [9.145, 2.039, 8.653], [9.167, 8.368, 4.013], [6.591, 8.681, 9.616], [1.578, 2.686, 4.086], [7.431, 0.367, 10.375], [1.795, 8.348, 9.341], [2.61, 1.63, 9.035], [1.051, 4.562, 10.266], [2.717, 6.375, 0.458], [10.197, 2.683, 1.947], [4.336, 6.701, 5.459], [9.527, 2.591, 5.605], [7.485, 6.299, 9.285], [4.315, 7.29, 8.512], [4.657, 4.972, 3.082], [2.585, 0.127, 3.118], [0.136, 6.761, 1.464], [9.009, 8.337, 7.279]], "Sn": [[0.687, 9.564, 0.105], [10.61, 4.646, 1.438], [8.862, 3.176, 3.6], [3.885, 1.811, 0.032], [7.249, 1.823, 8.991], [1.991, 7.226, 2.21], [7.199, 4.643, 6.452], [8.397, 9.561, 9.049], [3.697, 5.749, 7.008], [1.226, 1.564, 2.323], [0.704, 1.603, 5.651], [2.927, 4.197, 4.159], [3.712, 4.661, 1.1], [5.61, 7.015, 2.52], [5.725, 9.949, 6.779], [3.836, 0.706, 4.657], [0.379, 8.525, 7.564], [5.943, 3.076, 3.082], [9.019, 8.012, 1.861], [2.064, 3.554, 8.712], [0.231, 9.445, 4.102], [7.815, 7.987, 5.551], [6.948, 10.219, 3.47], [7.232, 5.052, 0.452]]}}, "run_times": ["r²SCAN response to a field in our DFT code, 4 runs (97 atoms): 23 to 29 s each on one H100."]}